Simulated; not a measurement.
{"step": "CH2C(O)CHC(CH2)O* → CH2C(O)CHCO* + CH2*", "face": "Ni(111)", "about": "Part of a network of reactions for the thermal atomic layer deposition of Ni on itself. The slab was cut from the crystal at rev-vdW-DF2's lattice (a = 3.497 Å), and is 6.1 Å thick, with its lowest 50% of atoms held. It's a magnet in rev-vdW-DF2, with up to 0.7 μB on an atom, and the learned potentials that proposed its structures take no spin. In rev-vdW-DF2's tests of this slab with Cl, CO and an adatom, a finer k-mesh than the energies' moved an energy of adsorption by up to 0.01 eV (0.8%), a wider cell (where the site was the same) by 0.007 eV (0.4%), and more held layers by 0.01 eV (0.6%), where the percentages are of those energies' mean size. r²SCAN+rVV10 makes the clean slab a stronger magnet than rev-vdW-DF2 does (0.81 μB an atom against 0.65), and can stand apart on it: counted from CH₄ and H₂, it puts a C atom 0.48 eV higher, against at most 0.13 on the pure metals without spin.", "method": "Plane-wave PAW DFT in our DFT code. rev-vdW-DF2 made the structures and vibrations, from starts that learned potentials proposed, and r²SCAN+rVV10, optB88-vdW and RPBE are single points on those structures. optB88-vdW is close kin to rev-vdW-DF2, so their agreement shows little, and RPBE has no dispersion, so it binds large fragments too weakly. A star marks what is adsorbed. Each fragment is alone in its cell on a clean face, where a film that grows is crowded and rough. Energies are electronic, with no zero-point energy unless they say so. The slab is Ni64, with its lowest 32 atoms held, in a cell of 0.85 nm² by 22.5 Å, with a dipole correction. Its k-mesh is 2×2 shifted for structures and 3×3 shifted for energies, which are extrapolated from a Gaussian smearing of 0.2 eV. Each energy had a search for lower electronic states. rev-vdW-DF2's also tested for a magnet, and the other methods have spin only where it found one. Wavenumbers are with the slab held still, so by the reduced mass the stretch of a bond to one of its atoms is too low, by up to about half where that atom is much the lighter. Reactants and products are each at their lowest found, and apart, from runs that aren't among those timed here. Atoms count as bonded within 1.22 times the sum of their covalent radii plus 0.1 Å, and hollows of different stacking aren't told apart.", "search": "The learned potential PET-MAD began 18 scans and 40 guesses with the bonds half made, and refined the lowest, which it also tried at 24 other places. Another learned potential climbed from 32 copies of the lowest tops. DFT tried 3 of the lowest paths, and a lower one may exist. Moves between sites and conformers are taken to be faster than the step. One calculator jumped between all these structures, which is the likely cause of any warning on its trajectory's energy.", "known_errors": ["Against 15 barriers of small molecules on Ru, Rh, Ir and NiAl, derived from measurements (three are those of functionals that match molecular beams, one of them RPBE), the mean absolute error was 0.41 eV (46% of the mean size) in rev-vdW-DF2, 0.50 (55%) in r²SCAN+rVV10, 0.35 (39%) in optB88-vdW and 0.16 (18%) in RPBE. On average rev-vdW-DF2 put the 7 from the gas 0.56 eV (77%) too low, the 5 splittings on the surface 0.29 eV (31%) too low and the 3 recombinations 0.28 eV (22%) too high. In rev-vdW-DF2, 29 differences between them of over 0.2 eV (0.87 on average) were 58% off, and 86% had the right sign. So rev-vdW-DF2 missed our pass mark (0.2 eV and 25%, with differences under 50% off and 85% right in sign). RPBE met it. Trends between faces are barely tested. No measured case had a halogen, a precursor or a large ligand, or was on Mo or a silicide.", "A random 162 steps were searched again on PET-MAD alone, about three times as hard and from another seed. In rev-vdW-DF2 its top was over 0.1 eV lower (about 14% of a typical barrier) in 24, and that much higher in 11. Only 10 of the lower ones were converged saddles that lead to the products, and those were at most 0.5 eV lower.", "As a test of the program alone, VASP made r²SCAN+rVV10 single points on the same structures for 1099 steps of smaller fragments without spin. Its barriers differed from our DFT code's by a mean 0.004 eV (0.6% of their mean size), and by at most 0.03."], "outcome": "The top is a saddle that was converged on DFT's forces, with a negative curvature along its mode. DFT relaxations from its two sides gave the structures before and after it. Those could stop at 0.05 eV/Å, so either may be a shelf and no true minimum.", "top_above_the_reactants_eV": {"rev-vdW-DF2": 0.98, "r²SCAN+rVV10": 1.06, "optB88-vdW": 1.02, "RPBE": 0.96, "range": "0.10 eV, 10% of their mean size (0.08 eV without RPBE)"}, "reaction_energy_eV": {"rev-vdW-DF2": 0.37, "r²SCAN+rVV10": 0.48, "optB88-vdW": 0.49, "RPBE": 0.43, "range": "0.12 eV, 27% of their mean size (0.12 eV without RPBE)", "signs": "agree"}, "rates": {"about": "By transition-state theory, at kT/h over the highest in free energy of the top and the two sides, with no tunnelling, diffusion or count of equivalent paths. Where two fragments meet, a constant is per site, and is to be multiplied by both coverages. The adsorbate's atoms vibrate harmonically on a rigid slab, with imaginary modes and those under 50 cm⁻¹ raised to that, which understates the entropy of what is loosely bound.", "°C": [200, 300, 400], "forward": {"rev-vdW-DF2_zero_point_change_to_the_top_eV": -0.12, "rev-vdW-DF2_prefactor_over_the_top_at_300_°C_per_s": "2.0e+13", "log10_rate_constant_per_s": {"rev-vdW-DF2": [4.1, 5.8, 7.0], "r²SCAN+rVV10": [3.2, 5.1, 6.4], "optB88-vdW": [3.7, 5.4, 6.7], "RPBE": [4.3, 5.9, 7.1], "range": [1.1, 0.8, 0.7], "range_without_RPBE": [0.9, 0.7, 0.6]}}, "backward": {"rev-vdW-DF2_zero_point_change_to_the_top_eV": 0.05, "rev-vdW-DF2_prefactor_over_the_top_at_300_°C_per_s": "1.2e+13", "log10_rate_constant_per_s": {"rev-vdW-DF2": [6.2, 7.4, 8.2], "r²SCAN+rVV10": [6.5, 7.6, 8.5], "optB88-vdW": [7.0, 8.0, 8.8], "RPBE": [6.9, 8.0, 8.8], "range": [0.8, 0.6, 0.6], "range_without_RPBE": [0.8, 0.6, 0.6]}}}, "in_rev-vdW-DF2": {"apart": {"CH2C(O)CHC(CH2)O*": "C to 1 Ni (×5); O to 2 Ni; O to 1 Ni", "CH2*": "C to 3 Ni; H to 1 Ni", "CH2C(O)CHCO*": "C to 1 Ni (×3); O to 2 Ni; C to 3 Ni; O to 1 Ni"}, "along_the_path": {"before": {"eV_against_the_top_on_the_structures_mesh": -0.95, "parting_C1–C4_Å": 1.44, "bonded": "C to 1 Ni (×5); O to 2 Ni; O to 1 Ni"}, "top": {"eV_against_the_top_on_the_structures_mesh": 0.0, "parting_C1–C4_Å": 2.04, "bonded": "C to 3 Ni; C to 1 Ni (×3); O to 1 Ni (×2)"}, "after": {"eV_against_the_top_on_the_structures_mesh": -0.45, "parting_C1–C4_Å": 2.88, "bonded": "C to 3 Ni (×2); H to 1 Ni; O to 1 Ni (×2); C to 1 Ni (×3)"}}, "at_the_top": {"bonds_to_the_slab_Å": {"C1–Ni(s)": [1.92, 2.09, 2.14], "C4–Ni(s)": [1.91], "O5–Ni(s)": [2.02], "C6–Ni(s)": [2.05], "C9–Ni(s)": [2.01], "O12–Ni(s)": [1.93]}, "own_bonds_Å": {"C4–O5": 1.29, "C4–C6": 1.45, "C6–C8": 1.46, "C8–C9": 1.45, "C8–O12": 1.31}, "bader_charge_e": -1.26, "bader_charges_e": {"C1": -0.42, "C4": 0.6, "O5": -1.06, "C6": -0.13, "C8": 0.67, "C9": -0.14, "O12": -1.08}, "work_function_eV": {"clean": 5.33, "with_it": 4.86}, "d_band_centre_of_the_bonded_atoms_when_clean_eV": -1.46, "moment_of_the_cell_μB": {"clean": 41.45, "with_it": 40.39}, "largest_move_of_a_slab_atom_Å": 0.16, "wavenumbers_cm-1": "384i 69 107 151 234 266 285 308 343 369 386 419 463 518 545 590 605 698 750 767 847 898 904 975 1062 1145 1271 1285 1316 1347 1411 2856 2919 2995 3028 3076", "structure_Å": "C1 0.00 0.00 1.48; H2 0.65 0.67 2.08; H3 -0.31 -0.86 2.11; C4 -1.79 0.97 1.65; O5 -2.75 0.14 1.90; C6 -1.89 2.36 2.06; H7 -2.78 2.61 2.65; C8 -0.80 3.33 2.03; C9 -1.07 4.75 2.16; H10 -0.24 5.34 2.56; H11 -2.05 5.03 2.56; O12 0.44 2.92 1.91; Ni(s) 0.24 -1.54 0.08; Ni(s) -0.99 0.61 -0.04; Ni(s) 1.50 0.56 0.06; Ni(s) -3.52 0.55 0.08; Ni(s) -2.26 2.74 0.08; Ni(s) -1.03 4.90 0.16; Ni(s) 0.34 2.76 0.00"}}, "run_times": ["a search for a fragment's poses with the learned potential PET-MAD (76 atoms): 631 s on 16 vCPUs (AMD EPYC).", "a search for a step's saddles with the learned potential PET-MAD (76 atoms): 865 s on 16 vCPUs (Intel Xeon).", "rev-vdW-DF2 search for a saddle and its ends in our DFT code, with the learned potential PET-MAD choosing the steps (76 atoms): 1,529 s on 16 vCPUs (AMD EPYC).", "rev-vdW-DF2 relaxation of a slab in our DFT code (64 atoms): 78 s on 16 vCPUs (AMD EPYC).", "rev-vdW-DF2 single point on a slab in our DFT code, with a search for lower electronic states, 3 runs (64 to 76 atoms): 145 to 413 s each on 16 vCPUs (AMD EPYC, Intel Xeon).", "r²SCAN+rVV10 single point on a slab in our DFT code, with a search for lower electronic states, 2 runs (64 to 76 atoms): 550 to 997 s each on 16 vCPUs (Intel Xeon).", "optB88-vdW single point on a slab in our DFT code, with a search for lower electronic states, 2 runs (64 to 76 atoms): 158 to 260 s each on 16 vCPUs (AMD EPYC).", "RPBE single point on a slab in our DFT code, with a search for lower electronic states, 2 runs (64 to 76 atoms): 254 to 316 s each on 16 vCPUs (Intel Xeon).", "searches for saddles and their ends with a learned potential, and not DFT (76 atoms): 16 s on one shared H100.", "rev-vdW-DF2 force constants of an adsorbate by finite differences in our DFT code, 2 runs (76 atoms): 999 to 1,064 s each on 16 vCPUs (Intel Xeon)."]}